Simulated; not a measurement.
{"formula": "MgZrN2", "space_group": "R-3m", "property": "point defect", "of": {"defect": "Zr on Mg's site"}, "method": {"name": "HSE06 supercell at one k-point, with the atoms held where r²SCAN left them after a search in PBEsol, and corrected for its size", "program": "VASP 6.6.1, with our DFT code for the band gap and the permittivities, and pydefect 0.10.1 for the correction"}, "notes": ["Charges from +2 to −2 were calculated, in a supercell of 60 atoms whose images lie 9.6 Å apart. There, at one mean-value k-point, away from Γ, VASP relaxed 20 defect structures with PBEsol, and then, with r²SCAN, the best at each charge that the defect held. A relaxation stops, often at its first step in the second functional, once it is predicted to gain under 4 meV more in the first or 8 meV in the second, and that gain is counted. One that runs out of steps may have up to 50 meV left. The size correction (after Kumagai and Oba) uses a static permittivity of 24 to 62 by axis.", "Where Zr has a partly filled d or f shell, its levels are less sure, since its structures and spins come from semilocal functionals, and a hybrid too can misplace such a shell.", "Each charge's spin was chosen at a k-point that splits degenerate levels, and in PBEsol unless another came close there, so a higher one may be the true one. Only the nearest neighbours are listed, so longer bonds may be left out.", "A shallow level's depth isn't the hybrid's own, since the model takes its mass and permittivity from the study in r²SCAN.", "The remaining notes are on the crystal's structure and ground state.", "The gap in r²SCAN is typically 20 to 30% too narrow, by our tests."], "caution": "The crystal's structure or ground state is in some doubt; see the notes after the results.", "structure": {"cell": {"a": 3.214, "c": 15.383}, "sites": [["Mg", "3a", 0, 0, 0], ["Zr", "3b", 0, 0, 0.5], ["N", "6c", 0, 0, 0.2461]], "relaxed_in": "r²SCAN", "starting_structure": "a calculated one from the Alexandria database"}, "values": {"host_band_gap_eV": 2.04, "stable_charges": [2, 1, 0], "transition_levels": [{"charges": "+2/+1", "above_valence_band_eV": 2.03, "below_conduction_band_eV": 0.01, "kind": "shallow donor"}, {"charges": "+1/0", "above_valence_band_eV": 2.04, "below_conduction_band_eV": 0.0, "kind": "shallow donor"}]}, "ground_state": {"method": "r²SCAN", "program": "our DFT code", "energy_above_hull_meV_per_atom": 11, "magnetic_order": "none"}, "notes_on_the_results": {"notes": ["VASP then ran HSE06 on two of the defect's structures and on the perfect cell, with the atoms held. Those are the states that were stable in r²SCAN or might become so, with any other spin that lay lowest in PBEsol but that neither of the two could hold, and the hybrid hasn't tested any other charge. The valence-band top is the perfect cell's highest level, moved by r²SCAN's step from its k-point to the true top, and the gap of 2.0 eV is HSE06's by our DFT code.", "As the Fermi level rises through the gap, the defect's charge goes from +2 to +1, then 0. (+2/+1) is shallow: no deeper state of its electron was found, and a hydrogen-like model with a calculated band mass of 0.38 free-electron masses binds it by roughly 0.01 eV. (+1/0) is shallow: no deeper state of its electron was found, and a hydrogen-like model with a calculated band mass of 0.38 free-electron masses binds it by under 0.01 eV. No negative state was found to be stable in the gap.", "Counting from the valence-band top, the study from r²SCAN's energies, in the same gap, has (+2/+1) shallow, about 0.01 eV from the conduction-band bottom by a hydrogen-like model; (+1/0) shallow, under 0.01 eV from the conduction-band bottom by a hydrogen-like model.", "At a charge of +2, it has 6 N at 2.24 Å, where Mg had 6 N at 2.29 Å.", "The remaining notes are on the crystal's structure and ground state.", "The crystal lies 11 meV per atom above another structure of this formula, one from the Materials Project in space group I4_1/amd."], "on_the_method": {"known_error": "This sort of defect wasn't checked systematically, but donors' levels deeper than 0.1 eV were 0.3 eV from measured ones on average, and anion vacancies' 0.5 eV."}}, "run_times": {"this_property": ["Our DFT code, r²SCAN single point (4 atoms, 196 k-points): 5 s on 4 vCPUs (AMD EPYC).", "Our DFT code, HSE06 single point with band energies (4 atoms, 432 k-points, bands at 2 k-points): 21 s on 16 vCPUs (AMD EPYC).", "Our DFT code, r²SCAN single point with band energies (4 atoms, 500 k-points, bands at 4 k-points): 5 s on 4 vCPUs (AMD EPYC).", "Our DFT code, r²SCAN DFPT Γ-point phonons, permittivity and Born charges with their ground state (4 atoms, 338 k-points, further k-points of its own for the field's response): 26 s on 4 vCPUs (AMD EPYC).", "pydefect, finite-size charge corrections, 22 runs: 2 to 3 s each on 4 vCPUs, summing to 45 s.", "Its runs, timed or not, include those on the perfect crystal, and the semilocal search for the defect's structures."]}}